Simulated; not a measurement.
{"film": "amorphous WO₃", "guest": "Ag", "charge": "+1", "method": "Plane-wave PAW DFT in our DFT code, at Γ, in fixed periodic cells with one added atom of the guest. Many starts were proposed by a learned potential, and r²SCAN found every structure here, with a cutoff of 330 eV, coarse grids and a held total spin. Energies are single points at those structures, with a free spin and the program's search for lower electronic states, in r²SCAN, r²SCAN+rVV10 and PBEsol at 570 eV, and in HSE06 and DD-PBE0 at 510 eV. (The cutoffs are smooth, and the program's warnings quote their upper ends, 10% higher.) Another method may prefer another site, spin or path than r²SCAN's. DD-PBE0 is PBE0 with 1/ε∞ of exact exchange, here 0.29. A full shell with a wide gap was tested for a magnetic state only in r²SCAN. There is no spin–orbit coupling, and no thermal or zero-point term. A cell's highest filled and lowest empty Kohn–Sham levels are given where they lie at the guest, shifted for its images, which can put them outside the gap.", "cells": "The film is modelled by 6 periodic cells, with no surface, which were chosen from 7 for a low energy and a wide gap. First the learned potential PET-MAD-S 1.6 quenched them from the melt at a median rate of about 70 K/ps, with springs to keep hot anions from pairing. r²SCAN, in an earlier build of our DFT code, then aged each by keeping whichever of over 100 local disturbances lowered it, and r²SCAN+rVV10 relaxed it to zero stress. The cells that are wide enough to use are open ones, with large voids and many terminal O. This record uses 2 of them.", "check_against_measurements": "This film and charge haven't been checked. In the method's main check, which it missed, singly charged ions' barriers in SiO₂ and As₂Se₃ were about a quarter too low. Six looser comparisons were from 56% too low to 31% too high, and four disputed or doubtful measurements were missed by factors of 2 to 9.", "known_errors": "Cells' barriers scatter by a median 21% of their mean. A missed chain leaves a barrier too high, and a missed site too low. Searched twice as hard from another seed, 11 barriers under 2.8 eV moved by a mean of 7% (37% at worst). Higher ones are usually too high: 11 moved by a mean of 12% (39% at worst), mostly downwards. The RPA, at r²SCAN's structures, differed from 113 full shells' barriers by a mean of 4%, and VASP's r²SCAN from 14 barriers by 1%. In cells four times as large, 9 barriers at charge +1 moved by a mean of 1.4%, and 3 other saddles weren't found again. Real films have rarer and deeper traps, and other defects, than a few small cells do.", "film_alone": {"atoms_in_a_cell": {"O": 81, "W": 27}, "density_g_per_cm3": 5.0, "gap_at_Γ_eV": {"r²SCAN": 2.71, "r²SCAN+rVV10": 2.71, "PBEsol": 2.35, "HSE06": 3.7, "DD-PBE0": 4.81}}, "definitions": "A cell's barrier is the highest top on the lowest chain of hops found that takes the guest from its lowest site to a site at least 10 Å away, and counts from the lowest site. The search, in r²SCAN, pulled the guest from the low sites in many directions, ran elastic bands between some of them, converged the saddles that mattered, and relaxed to both sides of each. The other methods were run only at the first site and r²SCAN's one or two highest tops, so they can miss their own highest. It's that atom's own barrier, with no field and no other defect. The charge is the whole cell's, and the barrier has no correction for its images. The film's strain energy is that of its atoms as they stand, with the guest taken away, over the untouched film. Its lasting change compares the last site with the first, each emptied and relaxed. Two of the film's atoms count as bonded up to 0.33 Å over their covalent radii's sum, unless both are Si, Ge, B or P and they share two or more N, O or C neighbours. A bond is listed as broken or made only if their distance also changes by over 0.5 Å, and a metal's contacts with metals, Si or Ge aren't listed.", "this_charge's_mean_energy_over_the_stablest_at_mid-gap_eV": {"r²SCAN": 0.0, "HSE06": 0.0}, "mean_barrier_eV": {"r²SCAN": 1.08, "r²SCAN+rVV10": 1.09, "PBEsol": 1.05, "HSE06": 1.07, "DD-PBE0": 1.06}, "methods_spread_percent_of_r²SCAN's": 4, "methods_agree_on_the_cells'_order": true, "rates": {"about": "log₁₀ of the rate a second of such a move, from each method's mean barrier, with an assumed prefactor of 10¹³ a second, no field, and the film and the charge unchanged. An error of 0.2 eV is 1.5 powers of ten at 400 °C.", "100 °C": {"r²SCAN": -1.6, "r²SCAN+rVV10": -1.7, "PBEsol": -1.2, "HSE06": -1.5, "DD-PBE0": -1.3, "r²SCAN's_slowest_and_fastest_cells": [-3.5, 0.4]}, "400 °C": {"r²SCAN": 4.9, "r²SCAN+rVV10": 4.8, "PBEsol": 5.1, "HSE06": 5.0, "DD-PBE0": 5.1, "r²SCAN's_slowest_and_fastest_cells": [3.9, 6.0]}}, "by_cell": {"cell 1": {"search": "142 pulls and 5 bands met 45 sites and 6 converged saddles, in 4,512 force calls, of which the last 3,730 gained little or nothing.", "barrier_eV": {"r²SCAN": 0.93, "r²SCAN+rVV10": 0.94, "PBEsol": 0.89, "HSE06": 0.81, "DD-PBE0": 0.79, "RPA on r²SCAN's orbitals, at Γ only, with a screening cutoff of 400 eV": 0.83}, "r²SCAN": {"lowest_site": {"film's_bonds_changed": "none", "neighbours_Å": "O 2.25, O 2.33, O 2.36, O 2.40", "guest's_Bader_charge_e": 0.83, "cell's_moment_μB": 0, "highest_filled_level": {"over_the_film's_valence_edge_eV": 0.87, "share_on_the_guest": 0.71}, "film's_strain_energy_eV": 0.28, "atoms_within_3.6_Å_of_the_guest_xyz": "O 0.52 -2.00 -0.89; O 0.01 1.74 1.56; O -1.13 1.71 -1.18; O -1.72 -0.80 1.46"}, "highest_top": {"distance_from_the_lowest_site_Å": 7.4, "film's_bonds_changed_since_then": "none", "neighbours_Å": "O 2.14, O 2.25, O 2.69", "guest's_Bader_charge_e": 0.82, "cell's_moment_μB": 0, "highest_filled_level": {"over_the_film's_valence_edge_eV": 0.08, "share_on_the_guest": 0.56}, "film's_strain_energy_eV": 0.33}, "hops": [{"top_eV": 0.93, "neighbours_at_the_top_Å": "O 2.14, O 2.25, O 2.69", "next_site_eV": 0.16, "neighbours_there_Å": "O 2.20, O 2.27, O 2.40, O 2.68", "guest_moves_Å": 9.5, "film's_largest_move_Å": 0.8, "lesser_sites_passed": 2}, {"top_eV": 0.47, "top_is": "a site with next to no barrier beside it", "neighbours_at_the_top_Å": "O 2.21, O 2.39, O 2.54", "next_site_eV": 0.47, "neighbours_there_Å": "O 2.21, O 2.39, O 2.54", "guest_moves_Å": 2.4, "film's_largest_move_Å": 0.6}], "film's_bonds_changed_at_the_end": "none", "lasting_change_in_the_film_eV": 0.0}}, "cell 2": {"search": "293 pulls and 6 bands met 93 sites and 27 converged saddles, in 13,061 force calls, of which the last 3,722 gained little or nothing. It had gone on from a lower site that was found after it first ended.", "barrier_eV": {"r²SCAN+rVV10": 1.24, "PBEsol": 1.21, "HSE06": 1.34, "DD-PBE0": 1.33}, "r²SCAN": {"lowest_site": {"film's_bonds_changed": {"broken": {"W–O": 11}, "made": {"W–O": 8}}, "neighbours_Å": "O 2.25, O 2.27, O 2.32, O 2.42", "guest's_Bader_charge_e": 0.84, "cell's_moment_μB": 0, "highest_filled_level": {"over_the_film's_valence_edge_eV": 0.77, "share_on_the_guest": 0.71}, "film's_strain_energy_eV": -0.51, "atoms_within_3.6_Å_of_the_guest_xyz": "O -1.29 -1.81 -0.34; O 0.09 2.20 0.55; O 2.26 0.38 -0.37; O -1.51 0.27 1.87"}, "highest_top": {"distance_from_the_lowest_site_Å": 10.6, "film's_bonds_changed_since_then": "none", "neighbours_Å": "O 2.20, O 2.33, O 2.57", "guest's_Bader_charge_e": 0.82, "cell's_moment_μB": 0, "film's_strain_energy_eV": -0.4, "atoms_within_3.6_Å_of_the_guest_xyz": "O -0.54 -1.68 1.31; O -1.44 1.24 -1.33; O -1.74 -1.47 -1.18; W -2.46 -0.24 -2.12"}, "hops": [{"top_eV": 1.14, "neighbours_at_the_top_Å": "O 2.23, O 2.28, O 2.31", "next_site_eV": 0.62, "neighbours_there_Å": "O 2.29, O 2.34, O 2.41, O 2.65", "guest_moves_Å": 8.7, "film's_largest_move_Å": 0.6, "lesser_sites_passed": 5}, {"neighbours_at_the_top_Å": "O 2.20, O 2.33, O 2.57", "next_site_eV": 0.88, "neighbours_there_Å": "O 2.22, O 2.30, O 2.33", "guest_moves_Å": 4.0, "film's_largest_move_Å": 0.6}], "film's_bonds_changed_at_the_end": "none", "lasting_change_in_the_film_eV": 0.0}}}, "run_times": ["further relaxations at one charge, in r²SCAN at the searches' cutoff, in our DFT code, 2 runs (109 atoms): 103 to 115 s each on one H100.", "a stretch of the search for hops, in r²SCAN at the searches' cutoff, in our DFT code, 3 runs (109 atoms): 572 to 1,022 s each on one H100.", "single points in r²SCAN, with the search for lower states, in our DFT code, 5 runs (108 to 109 atoms): 245 to 795 s each on 8 vCPUs (AMD EPYC 9755).", "single points in r²SCAN, then r²SCAN+rVV10, then PBEsol, with the search for lower states, in our DFT code, 5 runs (109 atoms): 211 to 303 s each on 8 vCPUs (AMD EPYC 9755).", "single points in HSE06, then DD-PBE0, with the search for lower states, in our DFT code, 5 runs (109 atoms): 17 to 28 s each on one H100.", "relaxations of the film with the guest taken out, in r²SCAN at the searches' cutoff, in our DFT code, 3 runs (108 atoms): 235 to 315 s each on 4 vCPUs (AMD EPYC 9755).", "single point with r²SCAN, then the RPA, in our DFT code, 2 runs (109 atoms): 89 s each on one H100."]}